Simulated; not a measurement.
{"formula": "RbAlF4", "space_group": "P4/mmm", "property": "lattice thermal conductivity", "of": {"temperature_K": 300}, "method": {"name": "harmonic phonons by finite displacements in r²SCAN", "program": "Our DFT code for the forces and phonopy 4.13 for the interpolation, with our own scripts for the force constants and sums", "known_error": "In our tests of r²SCAN, 11 of 136 crystals with a measured structure had an imaginary mode, and in 7 crystals whose lowest mode was at 20i to 73i cm⁻¹, VASP's lay within 9 cm⁻¹ of it."}, "notes": ["The remaining notes are on the crystal's structure and ground state.", "A measured crystal that otherwise matches it is reported with a distortion to a lower symmetry, which the calculated one lacks.", "The gap of a halide in r²SCAN is typically 25 to 35% too narrow, by our tests."], "caution": "Some of these results are doubtful; see the notes after them.", "values": {"conductivity_W_per_m_K": null}, "structure": {"cell": {"a": 3.658, "c": 6.267}, "sites": [["Rb", "1a", 0, 0, 0], ["Al", "1d", 0.5, 0.5, 0.5], ["F", "2e", 0, 0.5, 0.5], ["F", "2h", 0.5, 0.5, 0.2186]], "relaxed_in": "r²SCAN", "starting_structure": "a calculated one from the Materials Project"}, "ground_state": {"method": "r²SCAN", "program": "our DFT code", "energy_above_hull_meV_per_atom": 0, "magnetic_order": "none"}, "notes_on_the_results": {"notes": ["No conductivity was calculated, since the Boltzmann equation needs every phonon to be real.", "There are imaginary modes at 3 of the 10 wavevectors that were calculated. The lowest calculated mode is 75i cm⁻¹ at M. It has 100% of its kinetic energy on F, and moves the atoms mostly perpendicular to c. F moves furthest. So the crystal would distort at 0 K, unless zero-point motion prevents it. Heat can make such a structure stable, which harmonic phonons can't show."]}, "run_times": {"this_property": ["Our DFT code, r²SCAN single point, 24 runs: from 8 s (6 atoms, 256 k-points) to 26 s (12 atoms, 128 k-points) on 4 vCPUs (AMD EPYC), summing to 7.6 min.", "Our DFT code, r²SCAN single point, 17 runs (24 atoms, 64 k-points): 11 to 22 s each on 16 vCPUs (AMD EPYC), summing to 3.7 min.", "Our DFT code, r²SCAN DFPT permittivity and Born charges with their ground state (6 atoms, 100 k-points, further k-points of its own for the field's response): 9 s on 4 vCPUs (AMD EPYC).", "phonopy, phonon spectrum and thermal properties from given force constants (6 atoms): 2 s on 4 vCPUs (AMD EPYC).", "phonopy, phonon density of states from given force constants (6 atoms): 2 s on 4 vCPUs (AMD EPYC).", "Together these used 91 vCPU-minutes."]}}